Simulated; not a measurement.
{"formula": "La2NiIr4P3", "space_group": "P-4m2", "property": "electric field gradients and quadrupole couplings", "method": {"name": "r²SCAN", "program": "our DFT code", "known_error": "These runs use our DFT code's usual PAW data, as the ground state did."}, "notes": ["The gradients are for atoms at rest. Vzz is the tensor's principal value of largest size. A coupling is the size of eQVzz/h, for the isotope's tabulated quadrupole moment Q (Stone, IAEA, INDC(NDS)-0833, 2021). A site's number counts its element's sites in the structure's order.", "Spin–orbit coupling is left out, which can move the gradients at and beside Ir. In our tests it moved some heavy elements' by next to nothing, and Bi's in Bi₂Se₃ by over half.", "The gradients are those of the magnetic state, whose order, uneven filling of the orbitals or slight distortion can give a site a gradient or an asymmetry that the structure's symmetry forbids. Where it makes a site's atoms differ, the largest is given. An NQR line leaves out the hyperfine field of that order, which would split it."], "caution": "Some of these results are doubtful; see the notes after them.", "structure": {"cell": {"a": 4.145, "c": 9.822}, "sites": [["La", "2g", 0, 0.5, 0.2412], ["Ni", "1a", 0, 0, 0], ["Ir", "1c", 0.5, 0.5, 0.5], ["Ir", "1d", 0, 0, 0.5], ["Ir", "2g", 0, 0.5, 0.8742], ["P", "1b", 0.5, 0.5, 0], ["P", "2g", 0, 0.5, 0.6373]], "relaxed_in": "r²SCAN", "starting_structure": "a calculated one from the Alexandria database"}, "values": {"sites": {"La": {"Vzz_1e21_V_per_m2": -2.17, "asymmetry": 0.14, "isotope": "139La", "quadrupole_coupling_size_MHz": 10.8, "highest_NQR_line_MHz": 2.32}, "Ni": {"Vzz_1e21_V_per_m2": -1.18, "asymmetry": 0.0, "isotope": "61Ni", "quadrupole_coupling_size_MHz": 4.62, "highest_NQR_line_MHz": 2.31}, "Ir1": {"Vzz_1e21_V_per_m2": -13.7, "asymmetry": 0.0, "Vzz_axis": "along c", "isotope": "191Ir", "quadrupole_coupling_size_MHz": 270, "highest_NQR_line_MHz": 135}, "Ir2": {"Vzz_1e21_V_per_m2": -8.44, "asymmetry": 0.0, "Vzz_axis": "along c", "isotope": "191Ir", "quadrupole_coupling_size_MHz": 167, "highest_NQR_line_MHz": 83.3}, "Ir3": {"Vzz_1e21_V_per_m2": 23.7, "asymmetry": 0.42, "Vzz_axis": "at right angles to c", "isotope": "191Ir", "quadrupole_coupling_size_MHz": 468, "highest_NQR_line_MHz": 241}, "P1": {"Vzz_1e21_V_per_m2": 0.09, "asymmetry": 0.0}, "P2": {"Vzz_1e21_V_per_m2": -2.04, "asymmetry": 0.24}}}, "ground_state": {"method": "r²SCAN", "program": "our DFT code", "energy_above_hull_meV_per_atom": 52, "magnetic_order": "ferromagnetic", "kind_of_order_is_decided_in_this_method": false}, "notes_on_the_results": {"notes": ["By Löwdin's projections in our DFT code, Ir1's d orbitals hold 8.04 electrons, and dxy + dx²−y² − (dxz + dyz)/2 − dz² is −0.21, with z along the axis of Vzz; Ir2's d orbitals hold 8.04 electrons, and dxy + dx²−y² − (dxz + dyz)/2 − dz² is −0.17, with z along the axis of Vzz; Ir3's d orbitals hold 8.07 electrons, and dxy + dx²−y² − (dxz + dyz)/2 − dz² is −0.06, with z along the axis of Vzz. These counts move charge from anions to cations, so they compare only between sites with like neighbours, and to about 0.03 electron. A positive imbalance makes Vzz more positive, but uneven p orbitals, which aren't counted, often outweigh it.", "The gradient at Ir1, Ir2 and Ir3 is less sure than the known error says.", "The gradient at Ni is less sure than the known error says. In our repeats of gradients over 0.3 × 10²¹ V/m² that passed our other checks, our DFT code's and VASP's sizes differed by over a quarter at 17 of 48 sites of Ni, against 4% of the sites of most other elements.", "At La, Ni, P1 and P2, a coarser mesh of k-points may change the gradient by up to a quarter, or by 0.04 × 10²¹ V/m² where it is small.", "The remaining notes are on the crystal's structure and ground state.", "The magnetic order is undecided, since the lowest states are too close to rank with confidence. DFT often gives a metal weak moments that the real one lacks, so this one's may not be real."]}, "run_times": {"this_property": ["Our DFT code, r²SCAN single point with electric field gradients (10 atoms, 2,352 k-points, spin-polarised): 99 s on 16 vCPUs (Intel Xeon).", "Our DFT code, r²SCAN single point with electric field gradients on a coarser k-mesh as a check (10 atoms, 1,152 k-points, spin-polarised): 3.9 min on 4 vCPUs (Intel Xeon).", "Our DFT code, r²SCAN single point (10 atoms, 576 k-points, spin-polarised): 32 s on 16 vCPUs (AMD EPYC).", "Together these used 51 vCPU-minutes."]}}